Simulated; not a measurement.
{"formula": "La2IrPd3Ge4", "space_group": "P-4m2", "property": "electric field gradients and quadrupole couplings", "method": {"name": "r²SCAN", "program": "our DFT code", "known_error": "These runs use's own PAW data, which differ from the ground state's."}, "notes": ["The gradients are for atoms at rest. Vzz is the tensor's principal value of largest size. A coupling is the size of eQVzz/h, for the isotope's tabulated quadrupole moment Q (Stone, IAEA, INDC(NDS)-0833, 2021). A site's number counts its element's sites in the structure's order.", "Spin–orbit coupling is left out, which can move the gradients at and beside Ir. In our tests it moved some heavy elements' by next to nothing, and Bi's in Bi₂Se₃ by over half."], "caution": "Some of these results are doubtful; see the notes after them.", "values": {"sites": {"La": {"Vzz_1e21_V_per_m2": -2.35, "asymmetry": 0.69, "isotope": "139La", "quadrupole_coupling_size_MHz": 11.7, "highest_NQR_line_MHz": 2.38}, "Ir": {"Vzz_1e21_V_per_m2": -8.82, "asymmetry": 0.0, "Vzz_axis": "along c", "isotope": "191Ir", "quadrupole_coupling_size_MHz": 174, "highest_NQR_line_MHz": 87.0}, "Pd1": {"Vzz_1e21_V_per_m2": 4.1, "asymmetry": 0.0, "isotope": "105Pd", "quadrupole_coupling_size_MHz": 65.4, "highest_NQR_line_MHz": 19.6}, "Pd2": {"Vzz_1e21_V_per_m2": 0.48, "asymmetry": 0.75, "isotope": "105Pd", "quadrupole_coupling_size_MHz": 7.72, "highest_NQR_line_MHz": 2.13}, "Ge1": {"Vzz_1e21_V_per_m2": -10.5, "asymmetry": 0.0, "isotope": "73Ge", "quadrupole_coupling_size_MHz": 49.8, "highest_NQR_line_MHz": 8.3}, "Ge2": {"Vzz_1e21_V_per_m2": -10.8, "asymmetry": 0.0, "isotope": "73Ge", "quadrupole_coupling_size_MHz": 51.0, "highest_NQR_line_MHz": 8.5}, "Ge3": {"Vzz_1e21_V_per_m2": 3.65, "asymmetry": 0.08, "isotope": "73Ge", "quadrupole_coupling_size_MHz": 17.3, "highest_NQR_line_MHz": 2.88}}}, "structure": {"cell": {"a": 4.336, "c": 10.239}, "sites": [["La", "2g", 0, 0.5, 0.2541], ["Ir", "1a", 0, 0, 0], ["Pd", "1b", 0.5, 0.5, 0], ["Pd", "2g", 0, 0.5, 0.6287], ["Ge", "1c", 0.5, 0.5, 0.5], ["Ge", "1d", 0, 0, 0.5], ["Ge", "2g", 0, 0.5, 0.8743]], "relaxed_in": "r²SCAN", "starting_structure": "a calculated one from the Alexandria database"}, "ground_state": {"method": "r²SCAN", "program": "our DFT code", "energy_above_hull_meV_per_atom": 28, "magnetic_order": "none"}, "notes_on_the_results": {"notes": ["By Löwdin's projections in our DFT code, Ir's d orbitals hold 8.08 electrons, and dxy + dx²−y² − (dxz + dyz)/2 − dz² is −0.16, with z along the axis of Vzz. These counts move charge from anions to cations, so they compare only between sites with like neighbours, and to about 0.03 electron. A positive imbalance makes Vzz more positive, but uneven p orbitals, which aren't counted, often outweigh it.", "The gradient at Pd1 and Pd2 is what is left of large parts that cancel. In our repeats of gradients over 0.3 × 10²¹ V/m² that passed our other checks, our DFT code's and VASP's sizes differed by over a quarter at 3 of 36 sites of Pd.", "The gradient at Ir is less sure than the known error says.", "At La, Pd1, Pd2, Ge1, Ge2 and Ge3, a coarser mesh of k-points may change the gradient by up to a quarter, or by 0.04 × 10²¹ V/m² where it is small.", "The remaining notes are on the crystal's structure and ground state.", "Another structure of this formula, one from the Materials Project in space group P4mm, lies 24 meV per atom below the crystal."]}, "run_times": {"this_property": ["Our DFT code, r²SCAN single point with electric field gradients (10 atoms, 2,048 k-points): 5.5 min on 4 vCPUs (Intel Xeon).", "Our DFT code, r²SCAN single point with electric field gradients on a coarser k-mesh as a check (10 atoms, 968 k-points): 2.4 min on 4 vCPUs (Intel Xeon).", "Our DFT code, r²SCAN single point (10 atoms, 486 k-points): 38 s on 4 vCPUs (AMD EPYC).", "Together these used 34 vCPU-minutes."]}}